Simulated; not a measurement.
{"series": "Crystals of M(OtBu)3(C2H7N) (OtBu is CC(C)(C)[O-]; C2H7N is CNC)", "what_changes": "the metal M, or the crystal's form", "about": "These values are gathered from the members' own records, and the series may have further members that aren't given here. A pair of members is compared in the methods that have both. The methods disagree on it if two put it in opposite orders, each by more than any stated margin, and it's otherwise too close to tell if one is within that margin. Signs are counted likewise. A percentage is null where the mean size is within the margin. Agreement between methods doesn't show that they're right.", "quantities": [{"quantity": "the static energy of sublimation, in kJ/mol", "methods_and_checks": ["Plane-wave PAW DFT in VASP 6.6.1, at 520 eV, without spin–orbit coupling. rev-vdW-DF2 relaxed the crystal, with its cell and in its starting symmetry unless a mode at Γ proved clearly unstable, and the free molecule. r²SCAN-D4, r²SCAN+rVV10 and, in all but the dearest crystals, PBE0-D4 are single points on those structures. The compound is taken to stay this crystal and to evaporate whole: melting, other crystal forms, the loss of a ligand and decomposition weren't calculated, so a value doesn't show that it can be sublimed. In a check against measurements, rev-vdW-DF2 met our marks for enthalpies and temperatures, but missed our mark for changes between like compounds. They're mostly halides, carbonyls, cyclopentadienyls and β-diketonates, with no amide or alkoxide. Some vibrations, single points and gases' shapes were redone after its first scores. On 69 measured crystals the enthalpy's mean error was 13% in rev-vdW-DF2, 13% in r²SCAN-D4, 19% in r²SCAN+rVV10 and 11% in PBE0-D4, with biases of +8%, +3%, +17% and +3%. Part of that is the measurements', as two of one compound differ by 13% on average, in the 39 that have several. In rev-vdW-DF2 the change between 92 like pairs was off by 14 kJ/mol (81% of its mean size), with the right sign in 40 of the 53 changes of 10 kJ/mol or more. On 29, the kelvins at which a measured pressure is reached were off by 8%, 12%, 8% and 12%, in that order of methods, and the pressures by a mean 1.0, 1.6, 1.0 and 1.7 powers of ten. For the 16 metal-organics, hypothetical packings included, log10 of the calculated pressure over the measured one averaged +1.2, +1.9, +0.1 and +2.4, and 9 M(acac)3's entropies of sublimation were 12 to 20% too high, which r²SCAN+rVV10's high enthalpies offset. Hypothetical packings were off by 24% in 25 enthalpies and 15% in 6 temperatures, in rev-vdW-DF2. The worst temperature, ZrBr4's, was off by -44%."], "members": [{"member": "Al(OtBu)3(C2H7N) in P2_1/c, hypothetical, packed as its analogue in COD 4000052", "rev-vdW-DF2": 120.2, "r²SCAN-D4": 105.9, "r²SCAN+rVV10": 121.3, "PBE0-D4": 101.9}, {"member": "In(OtBu)3(C2H7N) in P2_1/c, hypothetical, packed as its analogue in COD 4000052", "note": "In is larger than Ga, and has few and small ligands here, so the real compound may well form bridges, and be far less volatile.", "rev-vdW-DF2": 127.5, "r²SCAN-D4": 115.4, "r²SCAN+rVV10": 130.3, "PBE0-D4": 113.7}], "agreement": {"margin": 2.0, "all methods": {"on_each_member's_sign": {"agree": 2, "disagree": 0}, "on_each_pair's_order": {"agree": 1, "disagree": 0}}, "r²SCAN-D4 against rev-vdW-DF2": {"on_each_member's_sign": {"agree": 2, "disagree": 0}, "on_each_pair's_order": {"agree": 1, "disagree": 0}, "mean_difference": -13.2, "mean_absolute_difference_as_percent_of_the_mean_size": 10.7, "mean_absolute_difference_in_changes_between_members_as_percent_of_their_mean_size": 30.1}, "r²SCAN+rVV10 against rev-vdW-DF2": {"on_each_member's_sign": {"agree": 2, "disagree": 0}, "on_each_pair's_order": {"agree": 1, "disagree": 0}, "mean_difference": 1.95, "mean_absolute_difference_as_percent_of_the_mean_size": 1.6, "mean_absolute_difference_in_changes_between_members_as_percent_of_their_mean_size": 23.3}, "PBE0-D4 against rev-vdW-DF2": {"on_each_member's_sign": {"agree": 2, "disagree": 0}, "on_each_pair's_order": {"agree": 1, "disagree": 0}, "mean_difference": -16.0, "mean_absolute_difference_as_percent_of_the_mean_size": 13.0, "mean_absolute_difference_in_changes_between_members_as_percent_of_their_mean_size": 61.6}}}]}